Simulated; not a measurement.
{"formula": "InGaSn3", "space_group": "P2_1/m", "property": "orbital make-up of the electronic states", "method": {"name": "r²SCAN, with Löwdin's projections of the states", "program": "our DFT code", "known_error": "In our tests on 61 crystals, our DFT code and VASP agreed within 0.05 eV on a centre and 1 point on a share nine times in ten, but another choice of orbitals often changes a share by 10 to 60% of itself, and typically moves a centre by 0.1 eV, or by 0.3 for an early metal's d and 0.7 for a metal's p."}, "notes": ["Our DFT code projects the states on free atoms' orbitals, made orthogonal by Löwdin's method, and our own script averages over energy, so counts and shares are approximate.", "A shell's centre is the mean energy of the middle 80% of its filled states, over all its element's atoms, and its marks are the means around their 10% and 90% points. Its count includes its share of the bonds, so a formally empty shell has one too.", "Energies are from the Fermi level, and states are counted down to −17 eV. A shell may have gaps between its marks, so its centre is a mean and needn't be a level. Weight in a distant band can pull a mark far out, and the centre too.", "Densities of states are of both spins, and are converged to about 5%, except beside narrow peaks and in dips. Those at the Fermi level are averaged over about 0.1 eV, so beside a steep edge they take in its tail.", "The rest of the states lies in shells that aren't named, such as most elements' outer s, or in no orbital, as between the atoms.", "These states are calculated without spin–orbit coupling, which would split In 5p and Sn 5p.", "The remaining notes are on the crystal's structure and ground state.", "r²SCAN puts grey tin, the reference for Sn, about 0.1 eV per atom too far below white tin, the metal (against the real difference in Mehl et al., arXiv:2010.07168). So a metal's formation energy can be about 0.1 eV too high for each Sn atom, as our fit to measured intermetallics also finds, with a wide scatter. That changes its energy above the hull only where elemental Sn is a competing phase."], "caution": "The crystal's structure or ground state is in some doubt; see the notes after the results.", "structure": {"cell": {"a": 6.686, "b": 4.199, "c": 9.621, "beta": 96.64}, "sites": [["In", "2e", 0.0963, 0.25, 0.3729], ["Ga", "2e", 0.3426, 0.25, 0.0918], ["Sn", "2e", 0.3884, 0.25, 0.7983], ["Sn", "2e", 0.6427, 0.25, 0.436], ["Sn", "2e", 0.9555, 0.25, 0.8757]], "relaxed_in": "r²SCAN", "starting_structure": "a calculated one from the Alexandria database"}, "values": {"filled_shells": {"In 5s": {"electrons_per_atom": 1.4, "centre_eV": -4.57, "lower_mark_eV": -8.3, "upper_mark_eV": -1.1}, "In 5p": {"electrons_per_atom": 1.6, "centre_eV": -3.76, "lower_mark_eV": -9.0, "upper_mark_eV": -0.6}, "Ga 4s": {"electrons_per_atom": 1.3, "centre_eV": -5.66, "lower_mark_eV": -9.8, "upper_mark_eV": -1.4}, "Ga 4p": {"electrons_per_atom": 1.9, "centre_eV": -4.05, "lower_mark_eV": -9.0, "upper_mark_eV": -0.7}, "Sn 5s": {"electrons_per_atom": 1.5, "centre_eV": -6.86, "lower_mark_eV": -10.0, "upper_mark_eV": -2.2}, "Sn 5p": {"electrons_per_atom": 2.4, "centre_eV": -3.15, "lower_mark_eV": -7.9, "upper_mark_eV": -0.6}}, "states_at_the_fermi_level_per_eV_per_atom": 0.44, "mean_states_per_eV_per_atom_in_ranges_from_the_fermi_level": {"−1.5 to 0 eV": 0.46, "−0.3 to 0 eV": 0.42, "0 to 0.3 eV": 0.46, "0 to 1.5 eV": 0.47}, "shares_at_the_fermi_level_percent": {"Sn 5p": 51, "In 5p": 14, "Ga 4p": 11, "Sn 5s": 10, "Ga 4s": 6, "In 5s": 6, "the rest": 3}, "states_at_the_fermi_level_per_eV_per_atom_of_its_element": {"In 5s": 0.13, "In 5p": 0.31, "Ga 4s": 0.13, "Ga 4p": 0.24, "Sn 5s": 0.076, "Sn 5p": 0.38}}, "ground_state": {"method": "r²SCAN", "program": "our DFT code", "energy_above_hull_meV_per_atom": 136, "magnetic_order": "none"}, "notes_on_the_results": {"notes": ["Within 1.5 eV of the Fermi level the density of states, per eV and atom and averaged over about 0.1 eV, is highest (0.54) at the upper end of that range. Within 1.5 eV of the Fermi level it is lowest (0.41) at −0.20 eV.", "The remaining notes are on the crystal's structure and ground state.", "The crystal's relaxation moved far from the starting structure."]}, "run_times": {"this_property": ["Our DFT code, r²SCAN single point with density of states (10 atoms, 216 k-points, 1,120-point k-mesh for the density of states): 40 s on 16 vCPUs (AMD EPYC)."]}}